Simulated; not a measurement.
{"formula": "MoNi6Pd", "space_group": "P4/mmm", "property": "electric field gradients and quadrupole couplings", "method": {"name": "r²SCAN", "program": "dft", "known_error": "In our tests on 74 crystals, none a known magnet or with a U, 83 quadrupole couplings lay typically 10% from the measured ones, but small ones can be far off, and in four salts with nearly degenerate d orbitals Fe's Mössbauer splittings were mostly 1.6 to 3 times too large."}, "notes": ["The gradients are those of the magnetic state, whose order, uneven filling of the orbitals or slight distortion can give a site a gradient or an asymmetry that the structure's symmetry forbids.", "The remaining notes are on the crystal's structure and ground state.", "r²SCAN can give a metal moments that are too large, or that the real one lacks, and can choose the wrong order."], "caution": "Some of these results are doubtful; see the notes after them.", "structure": {"cell": {"a": 3.596, "c": 7.188}, "sites": [["Mo", "1a", 0, 0, 0], ["Ni", "1c", 0.5, 0.5, 0], ["Ni", "1d", 0.5, 0.5, 0.5], ["Ni", "4i", 0, 0.5, 0.241], ["Pd", "1b", 0, 0, 0.5]], "relaxed_in": "r²SCAN", "starting_structure": "a calculated one from the Alexandria database"}, "values": {"sites": null}, "ground_state": {"method": "r²SCAN", "program": "dft", "energy_above_hull_meV_per_atom": 52, "magnetic_order": "antiferromagnetic"}, "notes_on_the_results": {"notes": ["The gradients are for atoms at rest. Vzz is the tensor's principal value of largest size, in 10²¹ V/m², and η its asymmetry. C_Q is the size of eQVzz/h, for ⁹⁵Mo, which has spin 5/2 and Q = −22 mb (Stone, IAEA, INDC(NDS)-0833, 2021). A site's number counts its element's sites in the structure's order. None is given as a value, since a gradient at Mo didn't settle.", "The gradient at Mo didn't settle, since its Vzz of about +0.19 changes by 0.05 on a coarser mesh of k-points.", "Vzz at other sites: Ni1 −4.13, Ni2 −2.90, Ni3 −1.49, Pd −2.98.", "At another element's site that isn't called unsure, a coarser mesh of k-points may change the gradient by up to a quarter, or by 0.04 × 10²¹ V/m² where it is small."]}, "run_times": {"this_property": ["r²SCAN single point with electric field gradients, 2 runs (16 atoms, spin-polarised): 53 s (504 k-points) and 1.7 min (1,080 k-points) on 16 vCPUs (AMD EPYC)."]}}